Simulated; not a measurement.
{"formula": "LaTiTaO6", "space_group": "Pna2_1", "property": "electric field gradients and quadrupole couplings", "method": {"name": "r²SCAN", "program": "dft", "known_error": "In our tests on 74 crystals, 83 quadrupole couplings of various elements lay typically 10% from the measured ones, and within 25% four times in five, though small ones can be far off."}, "notes": ["The gradients are for atoms at rest. Vzz is the tensor's principal value of largest size. A coupling is the size of eQVzz/h, for the isotope's tabulated quadrupole moment Q (Stone, IAEA, INDC(NDS)-0833, 2021). A site's number counts its element's sites in the structure's order.", "Spin–orbit coupling is left out, which can move the gradients at and beside Ta. In our tests it moved some heavy elements' by next to nothing, and Bi's in Bi₂Se₃ by over half.", "The remaining notes are on the crystal's structure and ground state.", "In a wide-gap oxide of Ti, V, Nb, Ta, Mo or W, the gap in r²SCAN is typically 0 to 15% below the measured edge of absorption, by our tests."], "values": {"sites": {"La": {"Vzz_1e21_V_per_m2": 16.3, "asymmetry": 0.15, "Vzz_axis": "at 65° to its shortest bond (to O)", "isotope": "139La", "quadrupole_coupling_size_MHz": 81.2, "highest_NQR_line_MHz": 17.4}, "Ti": {"Vzz_1e21_V_per_m2": -2.07, "asymmetry": 0.78, "isotope": "49Ti", "quadrupole_coupling_size_MHz": 12.4, "highest_NQR_line_MHz": 2.48}, "Ta": {"Vzz_1e21_V_per_m2": -9.92, "asymmetry": 0.62, "isotope": "181Ta", "quadrupole_coupling_size_MHz": 760, "highest_NQR_line_MHz": 156}, "O1": {"Vzz_1e21_V_per_m2": -1.65, "asymmetry": 0.49, "isotope": "17O", "quadrupole_coupling_size_MHz": 1.02, "highest_NQR_line_MHz": 0.294}, "O2": {"Vzz_1e21_V_per_m2": -1.33, "asymmetry": 0.51, "isotope": "17O", "quadrupole_coupling_size_MHz": 0.823, "highest_NQR_line_MHz": 0.236}, "O3": {"Vzz_1e21_V_per_m2": 2.13, "asymmetry": 0.48, "isotope": "17O", "quadrupole_coupling_size_MHz": 1.32, "highest_NQR_line_MHz": 0.379}, "O4": {"Vzz_1e21_V_per_m2": -2.21, "asymmetry": 0.4, "isotope": "17O", "quadrupole_coupling_size_MHz": 1.37, "highest_NQR_line_MHz": 0.398}, "O5": {"Vzz_1e21_V_per_m2": -2.29, "asymmetry": 0.73, "isotope": "17O", "quadrupole_coupling_size_MHz": 1.41, "highest_NQR_line_MHz": 0.391}, "O6": {"Vzz_1e21_V_per_m2": -2.52, "asymmetry": 0.77, "isotope": "17O", "quadrupole_coupling_size_MHz": 1.56, "highest_NQR_line_MHz": 0.428}}}, "structure": {"cell": {"a": 10.974, "b": 5.46, "c": 7.556}, "sites": [["La", "4a", 0.0412, 0.0425, 0], ["Ti", "4a", 0.1424, 0.535, 0.256], ["Ta", "4a", 0.1456, 0.5374, 0.7448], ["O", "4a", 0.025, 0.2751, 0.2842], ["O", "4a", 0.0279, 0.2705, 0.7136], ["O", "4a", 0.1248, 0.6475, 0.4974], ["O", "4a", 0.1439, 0.4601, 0.0003], ["O", "4a", 0.2087, 0.8663, 0.1955], ["O", "4a", 0.2133, 0.8694, 0.8024]], "relaxed_in": "r²SCAN", "starting_structure": "a calculated one from the Materials Project"}, "ground_state": {"method": "r²SCAN", "program": "dft", "energy_above_hull_meV_per_atom": 0, "magnetic_order": "none"}, "notes_on_the_results": {"notes": ["Among the atoms of La, Vzz lies along 4 different directions."]}, "run_times": {"this_property": ["r²SCAN single point with electric field gradients (36 atoms, 96 k-points): 22 s on 16 vCPUs (AMD EPYC)."]}}